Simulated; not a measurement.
{"formula": "CaAu3Sb2", "space_group": "Immm", "property": "Bader charges", "method": {"name": "r²SCAN, with Bader's analysis of the density", "program": "our DFT code", "known_error": "In our tests on over 100 crystals, our DFT code's and VASP's mean charges of an element differed by 0.01 e in the median, and by about 0.3 e at most, in perchlorates, where our DFT code's match a calculation with all the electrons."}, "notes": ["Sites are numbered by element in the order of the structure's list, and are given only where an element's atoms differ by 0.05 e or more.", "A Bader charge is not an oxidation state: in a salt it's usually smaller, and in an alloy it also counts how the atoms share the space.", "Our own script averages the atoms' charges, and gives any maximum of the density on a bond between two like atoms of a non-metal or metalloid to those atoms.", "Electrons between the atoms, as in an electride, count as an atom's unless the density has a maximum there.", "The values leave out spin–orbit coupling."], "values": {"mean_charges_e": {"Ca": 1.45, "Au": -0.64, "Sb": 0.23}, "charges_of_unlike_sites_e": {"Sb1": 0.11, "Sb2": 0.36}, "mean_basin_volumes_Å3": {"Ca": 13.7, "Au": 25.1, "Sb": 24.5}}, "structure": {"cell": {"a": 5.051, "b": 7.429, "c": 14.718}, "sites": [["Ca", "4i", 0, 0, 0.1367], ["Au", "4g", 0, 0.3131, 0], ["Au", "8l", 0, 0.2173, 0.3095], ["Sb", "4h", 0, 0.3038, 0.5], ["Sb", "4j", 0.5, 0, 0.3182]], "relaxed_in": "r²SCAN", "starting_structure": "a calculated one from the Alexandria database"}, "ground_state": {"method": "r²SCAN", "program": "our DFT code", "energy_above_hull_meV_per_atom": 75, "magnetic_order": "none"}, "run_times": {"this_property": ["Our DFT code, r²SCAN single point with Bader charges (12 atoms, 320 k-points): 35 s on 16 vCPUs (Intel Xeon)."]}}